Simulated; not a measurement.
{"formula": "Y2IrPdGa4", "space_group": "Amm2", "property": "plasma frequency and Fermi velocity", "method": {"name": "r²SCAN", "program": "The DFT code and BoltzTraP2 26.3.1", "known_error": "In our tests on 28 metals, its plasma frequencies missed the measured ones by 13% in the median and were mostly too high, most of all in the magnets Fe and FeSn, at 1.7 and 2.6 times the measured."}, "notes": ["BoltzTraP2 interpolated the bands from 630 irreducible k-points. The sums over the Fermi surface are at 300 K, without spin–orbit coupling. The plasma frequency is Drude's, unscreened. All electrons are taken to have one mean free path λ, which isn't calculated. Correlations that make electrons heavier are left out."], "structure": {"cell": {"a": 6.622, "b": 4.336, "c": 10.167}, "sites": [["Y", "2a", 0, 0, 0], ["Y", "2b", 0.5, 0, 0.1666], ["Ir", "2a", 0, 0, 0.2872], ["Pd", "2b", 0.5, 0, 0.8794], ["Ga", "4c", 0.195, 0, 0.7158], ["Ga", "4c", 0.3045, 0, 0.4497]], "relaxed_in": "r²SCAN", "starting_structure": "a calculated one from the Open Quantum Materials Database"}, "values": {"plasma_frequency_eV": 4.24, "rms_fermi_velocity_1e5_m_per_s": 5.15, "resistivity_times_mean_free_path_1e-16_ohm_m2": 14.9, "lowest_plasma_frequency_eV": 3.47, "highest_plasma_frequency_eV": 5.02, "resistivity_times_mean_free_path_along_best_axis_1e-16_ohm_m2": 10.6, "resistivity_times_mean_free_path_along_worst_axis_1e-16_ohm_m2": 22.2}, "ground_state": {"method": "r²SCAN", "program": "dft", "energy_above_hull_meV_per_atom": 9, "magnetic_order": "none"}, "notes_on_the_results": {"notes": ["The plasma frequency is 5.02 eV along b, 4.10 along c and 3.47 along a, with a root mean square of 4.24. On their own k-mesh, these sums have 0.47 states per eV and atom at the Fermi level.", "The resistivity times λ is 10.6 × 10⁻¹⁶ Ω m² along b, 15.9 along c and 22.2 along a, with a harmonic mean of 14.9."]}, "run_times": {"this_property": ["r²SCAN single point with band energies (8 atoms, 288 k-points, bands at 102 k-points): 33 s on 4 vCPUs (AMD EPYC).", "r²SCAN single point with band energies, 4 runs (8 atoms, 288 k-points): from 19 s (bands at 240 k-points) to 32 s (bands at 320 k-points) on 16 vCPUs, summing to 90 s.", "BoltzTraP2, band interpolation and Boltzmann transport, 3 runs (8 atoms, 6 bands): from 4 s (102 irreducible k-points) to 7 s (630 irreducible k-points) on 4 vCPUs (AMD EPYC), summing to 16 s.", "Together these used 27 vCPU-minutes."]}}